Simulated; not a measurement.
{"formula": "PdGeF6", "space_group": "P-31c", "property": "Bader charges", "method": {"name": "r²SCAN, with Bader's analysis of the density", "program": "our DFT code", "known_error": "In our tests on over 100 crystals, our DFT code's and VASP's mean charges of an element differed by 0.01 e in the median, and by about 0.3 e at most, in perchlorates, where our DFT code's match a calculation with all the electrons."}, "notes": ["A Bader charge is not an oxidation state: in a salt it's usually smaller, and in an alloy it also counts how the atoms share the space.", "Our own script averages the atoms' charges, and gives any maximum of the density on a bond between two like atoms of a non-metal or metalloid to those atoms.", "The remaining notes are on the crystal's structure and ground state.", "r²SCAN can choose the wrong magnetic order, or give one to a crystal that really has none."], "caution": "The crystal's structure or ground state is in some doubt; see the notes after the results.", "values": {"mean_charges_e": {"Pd": 1.43, "Ge": 2.81, "F": -0.71}, "mean_basin_volumes_Å3": {"Pd": 14.7, "Ge": 5.4, "F": 12.8}}, "structure": {"cell": {"a": 4.915, "c": 9.289}, "sites": [["Pd", "2c", "1/3", "2/3", 0.25], ["Ge", "2b", 0, 0, 0], ["F", "12i", 0.0129, 0.3063, 0.6121]], "relaxed_in": "r²SCAN", "starting_structure": "a calculated one from the Alexandria database"}, "ground_state": {"method": "r²SCAN", "program": "our DFT code", "energy_above_hull_meV_per_atom": 10, "magnetic_order": "antiferromagnetic"}, "notes_on_the_results": {"notes": ["The remaining notes are on the crystal's structure and ground state.", "The crystal lies 10 meV per atom above another structure of this formula, one from Alexandria in space group R-3.", "Without a U, the gap in r²SCAN of a compound with moments on an open d shell can be several times too narrow."]}, "run_times": {"this_property": ["Our DFT code, r²SCAN single point with Bader charges (16 atoms, 256 k-points, spin-polarised): 24 s on 16 vCPUs (AMD EPYC)."]}}